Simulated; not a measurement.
{"formula": "K3BiF7", "space_group": "Cm", "property": "phonon spectrum", "method": {"name": "harmonic phonons by finite displacements in r²SCAN", "program": "Our DFT code for the forces and phonopy 4.13 for the interpolation, with our own scripts for the force constants and sums", "known_error": "In our tests of r²SCAN, 11 of 136 crystals with a measured structure had an imaginary mode, and in 7 crystals whose lowest mode was at 20i to 73i cm⁻¹, VASP's lay within 9 cm⁻¹ of it."}, "notes": ["The force constants are from frozen waves at 6 distinct wavevectors, on a superlattice that is at least 12 Å across. The softest waves were calculated again with more k-points.", "The zone's boundary is listed only where a wave doubles the cell.", "The dispersion's lines are in the reciprocal axes of the conventional cell, and run from Γ up to the wave that doubles the primitive cell. A point with * is interpolated, which is least sure for the lowest branches, and can make a real mode imaginary. Without the LO–TO splitting, its longitudinal modes may be too low at ζ = 0, and any interpolated point is less sure.", "A negative frequency is an imaginary one.", "Wavevectors q are in the reciprocal axes of the conventional cell.", "The vibrations are calculated without spin–orbit coupling, which can shift them with such heavy atoms.", "The remaining notes are on the crystal's structure and ground state.", "r²SCAN can choose the wrong magnetic order, or give one to a crystal that really has none."], "caution": "Some of these results are doubtful; see the notes after them.", "values": {"has_imaginary_modes": true, "most_imaginary_frequency_cm-1": -25, "most_imaginary_at": "q = (1, 0, 1/2)", "highest_frequency_cm-1": 444, "optical_frequencies_at_gamma_cm-1": [40, 76, 94, 107, 112, 113, 114, 124, 129, 131, 144, 146, 159, 162, 169, 183, 192, 211, 217, 229, 238, 252, 301, 310, 320, 325, 355, 368, 388, 444], "frequencies_at_zone_boundary_cm-1": {"q = (1, 0, 1/2)": [-25, 52, 58, 61, 62, 70, 92, 99, 108, 118, 125, 131, 133, 143, 148, 161, 164, 178, 184, 202, 212, 223, 232, 244, 262, 303, 316, 320, 329, 369, 375, 377, 411], "q = (1/2, 1/2, 1/2)": [5, 37, 53, 56, 70, 83, 95, 102, 106, 119, 125, 132, 138, 144, 153, 160, 164, 170, 181, 193, 210, 224, 238, 248, 259, 295, 309, 325, 333, 366, 377, 394, 403], "q = (0, 0, 1/2)": [19, 51, 55, 55, 67, 77, 81, 104, 110, 115, 117, 126, 126, 129, 156, 162, 171, 172, 184, 193, 210, 230, 235, 242, 283, 298, 307, 331, 344, 361, 367, 396, 400], "q = (1, 0, 0)": [26, 34, 47, 65, 70, 71, 88, 95, 100, 118, 120, 129, 137, 142, 154, 163, 167, 183, 190, 202, 214, 222, 231, 248, 271, 296, 305, 333, 343, 360, 379, 382, 408], "q = (1/2, 1/2, 0)": [29, 39, 51, 66, 78, 81, 87, 96, 110, 119, 125, 129, 137, 146, 152, 156, 167, 169, 180, 194, 214, 222, 227, 242, 267, 298, 316, 326, 338, 367, 377, 393, 396]}, "dispersion_cm-1": {"(ζ, 0, 0)": {"ζ = 0": [0, 0, 0, 40, 76, 94, 107, 112, 113, 114, 124, 129, 131, 144, 146, 159, 163, 169, 183, 192, 211, 217, 229, 238, 252, 301, 310, 320, 325, 355, 368, 388, 444], "ζ = 1/2*": [27, 31, 44, 56, 73, 77, 90, 102, 103, 117, 127, 130, 134, 137, 154, 158, 162, 180, 187, 192, 210, 224, 224, 244, 269, 301, 309, 333, 333, 366, 372, 392, 405], "ζ = 1": [26, 34, 47, 65, 70, 71, 88, 95, 100, 118, 120, 129, 137, 142, 154, 163, 167, 183, 190, 202, 214, 222, 231, 248, 271, 296, 305, 333, 343, 360, 379, 382, 408]}, "(0, ζ, 0)": {"ζ = 0": [0, 0, 0, 40, 76, 94, 107, 112, 113, 114, 124, 129, 131, 144, 146, 159, 163, 169, 183, 192, 211, 217, 229, 238, 252, 301, 310, 320, 325, 355, 368, 388, 444], "ζ = 1/2*": [28, 33, 45, 65, 72, 83, 96, 106, 112, 116, 121, 124, 136, 143, 147, 160, 166, 177, 183, 197, 215, 226, 229, 245, 256, 296, 310, 327, 335, 356, 371, 389, 421], "ζ = 1": [26, 34, 47, 65, 70, 71, 88, 95, 100, 118, 120, 129, 137, 142, 154, 163, 167, 183, 190, 202, 214, 222, 231, 248, 271, 296, 305, 333, 343, 360, 379, 382, 408]}, "(0, 0, ζ)": {"ζ = 0": [0, 0, 0, 40, 76, 94, 107, 112, 113, 114, 124, 129, 131, 144, 146, 159, 163, 169, 183, 192, 211, 217, 229, 238, 252, 301, 310, 320, 325, 355, 368, 388, 444], "ζ = 1/4*": [25, 31, 39, 50, 64, 89, 90, 107, 113, 118, 123, 128, 131, 131, 150, 161, 168, 172, 184, 192, 210, 226, 232, 240, 266, 300, 308, 329, 331, 357, 367, 388, 427], "ζ = 1/2": [19, 51, 55, 55, 67, 77, 81, 104, 110, 115, 117, 126, 126, 129, 156, 162, 171, 172, 184, 193, 210, 230, 235, 242, 283, 298, 307, 331, 344, 361, 367, 396, 400]}}, "density_of_states": {"bin_width_cm-1": 25, "percent_of_modes": [2, 5, 8, 7, 10, 11, 10, 7, 5, 7, 3, 3, 5, 5, 5, 4, 2, 0], "percent_imaginary": 0.4}, "mean_frequency_cm-1": null, "zero_point_energy_meV_per_atom": null, "vibrational_entropy_J_per_K_mol_atoms": null, "isochoric_heat_capacity_J_per_K_mol_atoms": null}, "structure": {"cell": {"a": 8.839, "b": 8.447, "c": 6.765, "beta": 127.17}, "sites": [["K", "2a", 0, 0, 0], ["K", "4b", -0.0012, 0.2694, 0.4351], ["Bi", "2a", 0.4517, 0, 0.8845], ["F", "2a", 0.1602, 0, 0.5069], ["F", "2a", 0.3145, 0, 0.0647], ["F", "2a", 0.6317, 0, 0.7677], ["F", "4b", 0.1459, 0.3389, 0.1862], ["F", "4b", 0.3844, 0.2419, 0.7283]], "relaxed_in": "r²SCAN", "starting_structure": "a calculated one from the Alexandria database"}, "ground_state": {"method": "r²SCAN", "program": "our DFT code", "energy_above_hull_meV_per_atom": 45, "magnetic_order": "ferromagnetic", "kind_of_order_is_decided_in_this_method": false}, "notes_on_the_results": {"notes": ["With so small a gap the electrons are smeared by 0.15 eV, as a metal's are, which can put some of them across it.", "The band gap in r²SCAN is too small for Born charges, so the LO–TO splitting is left out near Γ, and the top of each band of modes may be too low. So may the highest frequency, and any gap between the bands may be too wide or not be real.", "There are imaginary modes at 1 of the 6 wavevectors that were calculated. The lowest calculated mode is 25i cm⁻¹ at q = (1, 0, 1/2). It has 59% of its kinetic energy on F, 21% on K and 20% on Bi. F moves furthest. So the crystal would probably distort at 0 K, unless zero-point motion prevents it. Heat can make such a structure stable, which harmonic phonons can't show.", "The sums over the modes don't count as values, since they need every mode to be real. With every imaginary mode, which is 0.4% of all, taken as a real one of the same size, the sums over the zone give a mean frequency of 190 cm⁻¹, a zero-point energy of 35.4 meV per atom, and at 298 K an entropy of 33.4 and a heat capacity of 22.9 J/(K·mol of atoms). The lowest gap in the spectrum runs from 283 to 295 cm⁻¹.", "The forces are those of its calculated ferromagnetic order at 0 K.", "The remaining notes are on the crystal's structure and ground state.", "The magnetic order is undecided, since a rougher run with opposed spins, which are slight within the atomic spheres, ended near or below parallel spins and wasn't followed up.", "In r²SCAN, a gap as narrow as this crystal's is often half the real one, or less.", "By the formula's charges, its Bi has a partly filled s shell, so in the real crystal those ions may split into two valences, and have no moments. In our tests the lowest forms of BaBiO₃, SrBiO₃ and BiO₂ had two Bi sites and no moments."]}, "run_times": {"this_property": ["Our DFT code, r²SCAN single point, 286 runs (spin-polarised): from 15 s (11 atoms, 360 k-points) to 8.1 min (22 atoms, 384 k-points) on 16 vCPUs, summing to 8.7 h.", "phonopy, phonon spectrum and thermal properties from given force constants (11 atoms): 2 s on 4 vCPUs (AMD EPYC).", "phonopy, phonon density of states from given force constants (11 atoms): 2 s on 4 vCPUs (AMD EPYC).", "phonopy, phonon dispersion from given force constants (11 atoms): 2 s on 4 vCPUs (AMD EPYC).", "Together these used 139 vCPU-hours."]}}